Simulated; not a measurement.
{"title": "First ligand exchange, on hydroxylated monoclinic HfO₂(001), with 7.6 bridging OH per nm²: ZrCp(NMe₂)₃ binds at O–H and loses NMe₂ as HNMe₂", "sort": "first ligand exchange", "process": "Steps of this sort occur in a precursor's half-cycle of atomic layer deposition. These molecules and this surface are one of many combinations that were calculated for comparison, and need not be a working process.", "equation": "O–H* + ZrCp(NMe₂)₃ → O–Zr(C₅H₅)(NMe₂)₂* + HNMe₂", "notation": "A star marks what is bound to the surface. Cp is cyclopentadienyl and NMe₂ is dimethylamido.", "surface": "hydroxylated monoclinic HfO₂(001), with 7.6 bridging OH per nm²", "molecules": ["ZrCp(NMe₂)₃, (cyclopentadienyl)tris(dimethylamido)zirconium", "HNMe₂, dimethylamine"], "series": [{"series": "on several surfaces: ZrCp(NMe₂)₃ binds at X–H and loses NMe₂ as HNMe₂", "what_changes": "the surface", "here": "hydroxylated monoclinic HfO₂(001), with 7.6 bridging OH per nm²"}, {"series": "on hydroxylated monoclinic HfO₂(001), with 7.6 bridging OH per nm²: a precursor of Zr binds at O–H and loses NMe₂ as HNMe₂", "what_changes": "the rest of the precursor", "here": "ZrCp(NMe₂)₃"}, {"series": "on hydroxylated monoclinic HfO₂(001), with 7.6 bridging OH per nm²: ZrCp(NMe₂)₃ loses one NMe₂ after another, the first as it arrives from the gas", "what_changes": "the number of ligands already lost", "here": 0}], "method": {"slab": "The slab was cut from the bulk crystal, with 4 trilayers, of which the lowest is held. Water was split on it, at places that were sought with the learned potential PET-MAD and ranked in r²SCAN+rVV10. Its back has the same ending, which is held too. The cell has r²SCAN+rVV10's own lattice constants. For this record DFT relaxed all but the 36 held atoms of the slab's 120 (Hf₃₂H₁₆O₇₂), in a periodic cell of 10.18 by 10.37 Å at 90° (1.06 nm²) that is 30 Å high.", "dft": "Plane-wave PAW DFT in our DFT code, with a cutoff of 540 eV (around which the plane waves fade out), the Γ point alone, Gaussian smearing of 0.01 eV and a dipole correction. Each gas is one molecule in a box, at the same cutoff. Structures were converged on r²SCAN+rVV10's own forces, to 0.03 eV/Å unless a doubt says otherwise, by our optimiser, in which a learned potential only chooses the next point. Each energy is then a single point with a search for lower electronic states, magnetic ones included. The values in HSE06-D3(BJ), rev-vdW-DF2, RPBE and ωB97M-V are such single points on r²SCAN+rVV10's structures, and not those methods' own minima or saddles. RPBE has no dispersion term, so can put a state that dispersion binds, as it does a large adsorbed molecule, far too high.", "search": "Paths were searched with the potential PET-MAD (PET-MAD-S 1.6, learned from r²SCAN without spin), with D3(BJ) added. From 28 choices of reacting atoms it relaxed 224 poses with the bonds half made, tried to climb from 32 of them to saddles, and drove the bonds from 20 other starts, and found 33 paths, repeats included. The choices were of these sorts: at an OH bonded to two Hf, with that group's own hydrogen; at an OH bonded to two Hf, with the proton of a neighbour, an OH bonded to two Hf; at an O atom bonded to two Hf, with the proton of a neighbour, an OH bonded to two Hf; at an OH bonded to two Hf, with that group's own hydrogen, from a start that also touches an OH bonded to two Hf; at an OH bonded to two Hf, with that group's own hydrogen, from a start that also touches an O atom bonded to two Hf. A second learned potential made 191 further searches for saddles and relaxed 200 poses of the adsorbed gas. 4 of the lowest paths were then tried in DFT. The record gives one that runs downhill from the gas if there is one, and otherwise the lowest, preferring those without side reactions. Each saddle has a negative curvature in DFT, and was followed down on both sides. A lower path, or another reaction altogether, may exist. Any barrier between the gas and the path's start wasn't searched for in DFT.", "zero_point_terms": "They are harmonic, from the vibrations of 17 atoms at and around the reacting bonds, with all the others held. Each is for r²SCAN+rVV10's own states, and needn't suit a method whose value is between others. None is given for a value whose free molecule isn't wholly among those atoms.", "warnings": "The optimiser's points go through the program's interface for dynamics, which can warn of a trajectory's energy whenever the search jumps to an unrelated structure. A real change of electronic state at a given structure shows against its single point, and is then listed as a doubt."}, "known_errors": ["This sort of step missed our check against measurements. Against 4 measured apparent activation energies, of silanes with silica's OH and of water with Al–CH₃, with zero-point terms added, r²SCAN+rVV10 was off by 0.27 eV on average (31% of their mean size), and too low in 2. On the same structures the error was 0.26 eV (30%) in HSE06-D3(BJ), 0.28 eV (33%) in rev-vdW-DF2, 0.48 eV (56%) in RPBE. Of 5 differences over 0.3 eV between those cases, r²SCAN+rVV10 had the right sign in 3, and was off by 0.45 eV (55%) on average. One reference was measured in supercritical CO₂, and one is our slope through two measured rates. No barrier of a metal precursor, or on a nitride, was checked. As a rough test of energies, one molecule's ligand exchanges in r²SCAN+rVV10 released this share of a whole cycle's measured heat, which includes the film's condensation: 72% for Al₂O₃.", "In 97 random steps of this kind, searched with one potential, a second search with twice the tries found a path more than 0.1 eV lower, or one with no barrier, in 16, where barriers averaged 0.9 eV. Three slower ones hadn't ended, and neither search can find a mechanism that wasn't among its routes.", "On our structures, mostly of non-metals, VASP's single points repeated 133 of r²SCAN+rVV10's barriers to 0.008 eV on average (1% of their mean size), and 159 reaction energies to 0.012 eV (1%). A finer k-mesh moved such values by under 0.01 eV on average (under 1%), and by 0.17 eV at most.", "Energies are electronic ones, extrapolated to no smearing, with no zero-point, thermal or entropy terms and no spin–orbit coupling. They hold for this slab and coverage, and the slab's size wasn't varied for this case."], "doubts": ["Some of these results are doubtful; see the notes after them."], "reacting_bonds": {"site_and_mechanism": "at an OH bonded to two Hf, with the proton of a neighbour, an OH bonded to two Hf", "bonds_to_form": ["H110–N142", "Zr121–O113"], "bonds_to_break": ["O103–H110"], "bonds_free_to_break_or_stay": ["Zr121–N142"]}, "outcome": "One saddle was found on the path.", "values": [{"quantity": "barrier"}, {"quantity": "saddle's energy from the gas", "definition": "The energy of the saddle less that of the reactants apart. It's negative where the saddle lies below the gas's level.", "eV": {"r²SCAN+rVV10": -1.19, "HSE06-D3(BJ)": -1.27, "rev-vdW-DF2": -0.79, "RPBE": 1.67, "ωB97M-V": -1.28}, "agreement": "The slab's 4 methods with dispersion agree on the sign, and span 0.49 eV, or 41% of r²SCAN+rVV10's value. RPBE, without dispersion, has the opposite sign to r²SCAN+rVV10."}, {"quantity": "reverse barrier"}, {"quantity": "largest rise"}, {"quantity": "adsorption energy", "definition": "The energy of the adsorbed complex less that of the reactants apart. It's negative where the gas binds, before it reacts. In that state a ligand has slipped on its centre (Zr121–C123, Zr121–C124 and Zr121–C125 parted). Only places near the reacting sites were searched.", "eV": {"r²SCAN+rVV10": -1.41, "HSE06-D3(BJ)": -1.57, "rev-vdW-DF2": -0.89, "RPBE": 2.13, "ωB97M-V": -1.55}, "agreement": "The slab's 4 methods with dispersion agree on the sign, and span 0.68 eV, or 48% of r²SCAN+rVV10's value. RPBE, without dispersion, has the opposite sign to r²SCAN+rVV10."}, {"quantity": "reaction energy", "definition": "The energy of the products apart less that of the reactants apart. It's negative where the step releases energy. The surface after was relaxed from this path's end, and may not be in its lowest form.", "eV": {"r²SCAN+rVV10": -1.99, "HSE06-D3(BJ)": -2.14, "rev-vdW-DF2": -1.58, "RPBE": 0.53, "ωB97M-V": -2.26}, "agreement": "The slab's 4 methods with dispersion agree on the sign, and span 0.68 eV, or 34% of r²SCAN+rVV10's value. RPBE, without dispersion, has the opposite sign to r²SCAN+rVV10."}, {"quantity": "reaction energy to the lowest product found", "definition": "The same equation's energy, to the lowest product of a separate search over sites and conformers, which a learned potential proposed and DFT relaxed. No path to that product was calculated. This case's series take this value. Its route or site, before it relaxed: at an OH bonded to two Hf, with the proton of a neighbour, an OH bonded to two Hf. In it O103 is bonded to Hf93, Hf98 and Zr121; O113 is bonded to H118, Hf93, Zr121 and Hf97.", "eV": {"r²SCAN+rVV10": -2.49, "HSE06-D3(BJ)": -2.61, "rev-vdW-DF2": -1.99, "RPBE": 0.52, "ωB97M-V": -2.82}, "agreement": "The slab's 4 methods with dispersion agree on the sign, and span 0.83 eV, or 33% of r²SCAN+rVV10's value. RPBE, without dispersion, has the opposite sign to r²SCAN+rVV10."}, {"quantity": "reaction energy before anything leaves", "definition": "The energy of the path's end less that of the reactants apart.", "eV": {"r²SCAN+rVV10": -1.71, "HSE06-D3(BJ)": -1.82, "rev-vdW-DF2": -1.38, "RPBE": 0.74, "ωB97M-V": -1.87}, "agreement": "The slab's 4 methods with dispersion agree on the sign, and span 0.49 eV, or 29% of r²SCAN+rVV10's value. RPBE, without dispersion, has the opposite sign to r²SCAN+rVV10."}, {"quantity": "desorption energy of what leaves", "definition": "The energy of the products apart less that of the path's end. It includes the surface's relaxation afterwards, and no barrier to it was searched for.", "eV": {"r²SCAN+rVV10": -0.28, "HSE06-D3(BJ)": -0.32, "rev-vdW-DF2": -0.2, "RPBE": -0.21, "ωB97M-V": -0.39}, "agreement": "The slab's 4 methods with dispersion agree on the sign, and span 0.19 eV, or 68% of r²SCAN+rVV10's value. RPBE, without dispersion, has the same sign as r²SCAN+rVV10.", "zero_point_term_to_add_eV": {"r²SCAN+rVV10": -0.1}}], "states": {"about": "All of these are r²SCAN+rVV10's, unless a key names another method. An atom's number is its place in the cell, and a bonded neighbour is any atom within about 1.3 times the sum of the covalent radii, which at a saddle can be a mere contact. Energies count from the surface before the step, with any arriving gas far away. An imaginary wavenumber is from DFT's curvature along a direction that the optimiser's model gave, so its size is a lower limit. Stiff vibrations are the harmonic ones above 1300 cm⁻¹, of the atoms around the reacting bonds alone. A slab's gap and edges are those of the whole thin slab at its k-points, surface states and underside included, so they aren't the material's own. Where a molecule has no bound empty level, its LUMO is a state of its box. The dipole is the whole cell's, and is positive where its positive end is on top.", "in_order": [{"state": "the surface before the step", "is": "a minimum", "lengths_Å": {"O103–H110": 0.98}, "stiff_vibrations_per_cm": [3484, 3848], "bonded_neighbours_Å": {"O103": "H110 0.98, Hf98 2.15, Hf93 2.18", "H110": "O103 0.98", "O113": "H118 0.96, Hf97 2.13, Hf93 2.20"}, "bader_charges_e": {"O103": -1.33, "H110": 0.62, "O113": -1.29}, "gap_eV": {"r²SCAN+rVV10": 4.83, "HSE06-D3(BJ)": 5.98}, "band_edges_from_the_vacuum_eV": {"r²SCAN+rVV10": {"highest_filled": -7.1, "lowest_empty": -2.27}, "HSE06-D3(BJ)": {"highest_filled": -7.83, "lowest_empty": -1.85}}, "dipole_e_Å": -0.01}, {"state": "the arriving gas", "is": "a molecule of ZrC₁₁H₂₃N₃", "lengths_Å": {"Zr121–N142": 2.07}, "bonded_neighbours_Å": {"Zr121": "N151 2.06, N133 2.06, N142 2.07, C125 2.54, C126 2.56, C124 2.57, C123 2.59, C122 2.59", "N142": "C141 1.44, C143 1.45, Zr121 2.07"}, "bader_charges_e": {"Zr121": 2.31, "N142": -1.25}, "homo_lumo_gap_eV": {"r²SCAN+rVV10": 3.54, "HSE06-D3(BJ)": 4.41}}, {"state": "the adsorbed complex", "is": "a minimum off the path, the lowest that was found with the gas whole, which may lie at another site", "energy_eV": -1.41, "lengths_Å": {"Zr121–N142": 2.29, "Zr121–O106": 2.22, "N142–Hf99": 2.33}, "bonded_neighbours_Å": {"Hf99": "O90 2.03, O101 2.10, O106 2.10, O88 2.14, O115 2.25, O81 2.30, N142 2.33", "O106": "Hf99 2.10, Hf94 2.11, Zr121 2.22", "Zr121": "N151 2.06, N133 2.06, N142 2.29, O106 2.22, O115 2.47, C126 2.62, C122 2.67", "N142": "C141 1.47, C143 1.48, Zr121 2.29, Hf99 2.33"}, "bader_charges_e": {"Hf99": 2.7, "O106": -1.35, "Zr121": 2.44, "N142": -1.25, "sum over the atoms from the gas": 0.08}, "gap_eV": {"r²SCAN+rVV10": 2.92, "HSE06-D3(BJ)": 3.73}, "dipole_e_Å": 0.24}, {"state": "the path's start", "is": "a minimum", "energy_eV": -1.24, "lengths_Å": {"H110–N142": 1.94, "Zr121–O113": 2.44, "O103–H110": 0.99, "Zr121–N142": 2.1}, "bonded_neighbours_Å": {"O103": "H110 0.99, Hf93 2.13, Hf98 2.14", "H110": "O103 0.99", "O113": "H118 0.97, Hf97 2.19, Hf93 2.31, Zr121 2.44", "Zr121": "N133 2.10, N142 2.10, N151 2.27, O113 2.44, C123 2.57, C124 2.58, C122 2.58, C126 2.61, C125 2.61", "N142": "C143 1.46, C141 1.46, Zr121 2.10"}, "bader_charges_e": {"O103": -1.32, "H110": 0.61, "O113": -1.33, "Zr121": 2.38, "N142": -1.22, "sum over the atoms from the gas": 0.1}, "gap_eV": {"r²SCAN+rVV10": 2.93, "HSE06-D3(BJ)": 3.86}, "dipole_e_Å": 0.29, "other_bonds_since_the_reactants": "Hf97–N151 formed"}, {"state": "the saddle", "is": "a saddle", "energy_eV": -1.19, "lengths_Å": {"H110–N142": 1.5, "Zr121–O113": 2.45, "O103–H110": 1.1, "Zr121–N142": 2.21}, "angles_deg": {"O103–H110–N142": 167, "Zr121–N142–H110": 104, "N142–Zr121–O113": 80}, "imaginary_wavenumber_per_cm": 129, "bonded_neighbours_Å": {"O103": "H110 1.10, Hf93 2.09, Hf98 2.13", "H110": "O103 1.10", "O113": "H118 0.97, Hf97 2.18, Hf93 2.33, Zr121 2.45", "Zr121": "N133 2.10, N151 2.13, N142 2.21, O113 2.45, C123 2.55, C124 2.56, C122 2.56, C125 2.58, C126 2.59", "N142": "C141 1.46, C143 1.47, Zr121 2.21"}, "bader_charges_e": {"O103": -1.32, "H110": 0.59, "O113": -1.31, "Zr121": 2.38, "N142": -1.21}, "gap_eV": {"r²SCAN+rVV10": 2.83, "HSE06-D3(BJ)": 3.76}, "dipole_e_Å": 0.22}, {"state": "the path's end", "is": "a minimum", "energy_eV": -1.71, "lengths_Å": {"H110–N142": 1.03, "Zr121–O113": 2.37, "O103–H110": 1.91, "Zr121–N142": 2.41}, "bonded_neighbours_Å": {"O103": "Hf93 1.97, Hf98 2.04", "H110": "N142 1.03", "O113": "H118 0.97, Hf97 2.16, Hf93 2.69, Zr121 2.37", "Zr121": "N151 2.05, N133 2.11, N142 2.41, O113 2.37, C123 2.53, C124 2.53, C122 2.53, C125 2.55, C126 2.57", "N142": "H110 1.03, C141 1.47, C143 1.48, Zr121 2.41"}, "bader_charges_e": {"O103": -1.32, "H110": 0.46, "O113": -1.32, "Zr121": 2.35, "N142": -1.14}, "gap_eV": {"r²SCAN+rVV10": 3.14, "HSE06-D3(BJ)": 4.05}, "dipole_e_Å": 0.43, "other_bonds_since_the_reactants": "Hf93–O113 parted"}, {"state": "the surface after the step", "is": "a minimum", "lengths_Å": {"Zr121–O113": 2.27}, "stiff_vibrations_per_cm": [3819], "bonded_neighbours_Å": {"O103": "Hf98 2.11, Hf93 2.15, Zr121 2.26", "O113": "H118 0.96, Hf93 2.16, Hf97 2.19, Zr121 2.27", "Zr121": "N133 2.10, N151 2.37, O108 2.17, O103 2.26, O113 2.27, C125 2.57, C124 2.58, C126 2.60, C122 2.61, C123 2.62"}, "bader_charges_e": {"O103": -1.36, "O113": -1.31, "Zr121": 2.42}, "gap_eV": {"r²SCAN+rVV10": 2.84, "HSE06-D3(BJ)": 3.76}, "band_edges_from_the_vacuum_eV": {"r²SCAN+rVV10": {"highest_filled": -4.79, "lowest_empty": -1.95}, "HSE06-D3(BJ)": {"highest_filled": -5.32, "lowest_empty": -1.56}}, "dipole_e_Å": 0.21, "other_bonds_since_the_reactants": "Hf97–N151, O103–Zr121 and O108–Zr121 formed"}, {"state": "the leaving gas", "is": "a molecule of C₂H₇N", "lengths_Å": {"H110–N142": 1.01}, "bonded_neighbours_Å": {"H110": "N142 1.01", "N142": "H110 1.01, C141 1.45, C143 1.45"}, "bader_charges_e": {"H110": 0.34, "N142": -1.03}, "homo_lumo_gap_eV": {"r²SCAN+rVV10": 5.15, "HSE06-D3(BJ)": 5.61}}]}, "structures": {"about": "Positions in Å of the reacting groups and the atoms that hold them, with the vacuum along +z. The slab is periodic in its plane, so two bonded atoms may be printed a cell apart. The minima and saddles are r²SCAN+rVV10's.", "the path's start": "Hf93 6.73 7.99 15.55; Hf97 8.86 10.65 15.99; Hf98 3.74 10.58 15.75; O103 5.48 9.50 16.38; H110 5.81 9.87 17.24; O113 7.91 9.09 17.20; H118 8.41 8.28 17.40; Zr121 7.72 10.13 19.39; C122 6.75 8.33 20.96; C123 7.90 8.83 21.59; C124 9.02 8.44 20.83; C125 8.56 7.68 19.73; C126 7.15 7.62 19.80; H127 5.73 8.46 21.30; H128 7.91 9.41 22.50; H129 10.05 8.67 21.07; H130 9.18 7.21 18.99; H131 6.52 7.12 19.08; C132 9.01 11.92 21.58; N133 7.79 11.64 20.85; C134 6.67 12.02 21.69; H135 9.17 13.00 21.71; H136 8.97 11.48 22.60; H137 9.88 11.51 21.09; H138 6.65 13.10 21.88; H139 6.72 11.52 22.67; H140 5.72 11.74 21.24; C141 5.35 11.96 18.78; N142 5.69 10.57 19.04; C143 4.48 9.86 19.46; H144 4.64 12.34 19.53; H145 6.23 12.60 18.78; H146 4.86 12.08 17.80; H147 3.63 10.14 18.83; H148 4.60 8.78 19.39; H149 4.20 10.11 20.49; C150 9.84 12.40 18.63; N151 9.59 10.97 18.42; C152 10.80 10.25 18.86; H153 10.22 12.90 17.74; H154 10.59 12.57 19.41; H155 8.93 12.91 18.98; H156 11.69 10.63 18.36; H157 10.98 10.38 19.94; H158 10.73 9.18 18.66", "the saddle": "Hf93 6.69 8.02 15.58; Hf97 8.84 10.63 15.88; Hf98 3.78 10.56 15.78; O103 5.50 9.49 16.46; H110 5.77 9.77 17.48; O113 8.00 9.09 17.18; H118 8.61 8.35 17.30; Zr121 7.93 9.91 19.49; C122 7.26 7.87 20.88; C123 8.30 8.50 21.58; C124 9.48 8.37 20.82; C125 9.17 7.65 19.65; C126 7.79 7.33 19.69; H127 6.23 7.80 21.20; H128 8.21 9.01 22.53; H129 10.45 8.76 21.10; H130 9.87 7.37 18.87; H131 7.26 6.79 18.91; C132 8.76 11.74 21.84; N133 7.64 11.29 21.04; C134 6.44 11.41 21.85; H135 8.72 12.82 22.03; H136 8.77 11.24 22.83; H137 9.71 11.52 21.36; H138 6.24 12.46 22.11; H139 6.55 10.86 22.80; H140 5.57 11.01 21.34; C141 5.32 11.55 18.83; N142 5.81 10.18 18.93; C143 4.75 9.32 19.45; H144 4.72 11.84 19.70; H145 6.13 12.27 18.72; H146 4.65 11.68 17.96; H147 3.78 9.59 19.01; H148 4.95 8.27 19.21; H149 4.63 9.40 20.53; C150 9.70 12.41 18.93; N151 9.70 10.95 18.90; C152 11.07 10.50 19.16; H153 10.16 12.84 18.03; H154 10.27 12.80 19.78; H155 8.68 12.79 19.03; H156 11.78 11.02 18.50; H157 11.38 10.72 20.19; H158 11.18 9.43 18.99"}, "notes_on_the_results": {"doubts": ["What leaves is still bonded at the path's end (Zr121–N142), yet its leaving costs little or nothing. The surface's rearrangement afterwards probably hides that cost, so the desorption energy and the largest rise may be far too low.", "Another proposed path, which might be lower, came to nothing in DFT. The path has a hump, at which no saddle was found.", "In the saddle the molecule comes within 2.6 Å of its periodic image, so the values are those of a crowded layer."]}, "run_times": ["search for the step's paths with the learned potential PET-MAD and D3(BJ) (158 atoms): 4,312 s on 16 vCPUs (Intel Xeon).", "first guesses at the step's saddles with the learned potential PET-MAD and D3(BJ) (158 atoms): 904 s on 16 vCPUs (AMD EPYC).", "searches for saddles and their ends with a learned potential, and not DFT, 3 runs (158 atoms): 30 to 431 s each on one shared H100.", "turning groups about their bonds, with no energies: 3 s on 4 vCPUs (AMD EPYC).", "relaxations with a learned potential, and not DFT, 2 runs (148 to 158 atoms): 45 to 79 s each on one shared H100.", "checks of the proposed structures with the learned potential PET-MAD and D3(BJ), 2 runs (158 atoms): 149 to 1,593 s each on 8 vCPUs (AMD EPYC).", "r²SCAN+rVV10 relaxation in our DFT code, with the learned potential PET-MAD choosing the steps, 10 runs (120 to 158 atoms): 52 to 298 s each on 16 vCPUs (AMD EPYC, Intel Xeon).", "r²SCAN+rVV10 single point in our DFT code, with a search for lower electronic states, 13 runs (120 to 158 atoms): 103 to 412 s each on 16 vCPUs (AMD EPYC, Intel Xeon, Intel Xeon 6975P-C).", "r²SCAN+rVV10 relaxation of a molecule in our DFT code, with the learned potential PET-MAD choosing the steps (38 atoms): 38 s on 16 vCPUs (AMD EPYC).", "r²SCAN+rVV10 single point of a molecule in our DFT code, with a search for lower electronic states (38 atoms): 39 s on 16 vCPUs (AMD EPYC).", "r²SCAN+rVV10 search for saddles and their ends in our DFT code, with the learned potential PET-MAD choosing the steps (158 atoms): 10,152 s on 16 vCPUs (Intel Xeon).", "search for the lowest product with the learned potential PET-MAD and D3(BJ) (158 atoms): 657 s on 16 vCPUs (Intel Xeon).", "relaxations with the learned potential PET-MAD and D3(BJ) (148 atoms): 226 s on 16 vCPUs (Intel Xeon).", "r²SCAN+rVV10 relaxation of a molecule in our DFT code, with the learned potential PET-MAD choosing the steps, 2 runs (10 atoms): 24 to 26 s each on 8 vCPUs (AMD EPYC, Intel Xeon).", "r²SCAN+rVV10 single point of a molecule in our DFT code, with a search for lower electronic states, 2 runs (10 atoms): 23 to 26 s each on 8 vCPUs (AMD EPYC, Intel Xeon).", "rev-vdW-DF2 single point in our DFT code, with a search for lower electronic states, 2 runs (120 to 148 atoms): 68 to 113 s each on 16 vCPUs (AMD EPYC, Intel Xeon).", "RPBE single point in our DFT code, with a search for lower electronic states, 2 runs (120 to 148 atoms): 52 to 75 s each on 16 vCPUs (AMD EPYC).", "HSE06-D3(BJ) single point in our DFT code, with a search for lower electronic states (148 atoms): 35 s on one H100.", "ωB97M-V single point in our DFT code, with a search for lower electronic states (148 atoms): 55 s on one H100.", "rev-vdW-DF2 single point of a molecule in our DFT code, with a search for lower electronic states (38 atoms): 43 s on 16 vCPUs (Intel Xeon).", "RPBE single point of a molecule in our DFT code, with a search for lower electronic states (38 atoms): 23 s on 16 vCPUs (Intel Xeon).", "HSE06-D3(BJ) single point of a molecule in our DFT code, with a search for lower electronic states (38 atoms): 10 s on one H200.", "ωB97M-V single point of a molecule in our DFT code, with a search for lower electronic states (38 atoms): 20 s on one H200.", "rev-vdW-DF2 single point of a molecule in our DFT code, with a search for lower electronic states (10 atoms): 27 s on 8 vCPUs (AMD EPYC).", "RPBE single point of a molecule in our DFT code, with a search for lower electronic states (10 atoms): 12 s on 8 vCPUs (AMD EPYC).", "HSE06-D3(BJ) single point of a molecule in our DFT code, with a search for lower electronic states (10 atoms): 25 s on 8 vCPUs (AMD EPYC).", "ωB97M-V single point of a molecule in our DFT code, with a search for lower electronic states (10 atoms): 101 s on 8 vCPUs (Intel Xeon).", "HSE06-D3(BJ) single point in our DFT code, with a search for lower electronic states (120 atoms): 22 s on one H200.", "ωB97M-V single point in our DFT code, with a search for lower electronic states (120 atoms): 52 s on one H200.", "rev-vdW-DF2 single points on 5 structures in our DFT code, with a search for lower electronic states (158 atoms): 371 s on 16 vCPUs (AMD EPYC).", "RPBE single points on 5 structures in our DFT code, with a search for lower electronic states (158 atoms): 1,059 s on 16 vCPUs (AMD EPYC).", "HSE06-D3(BJ) single points on 5 structures in our DFT code, with a search for lower electronic states (158 atoms): 146 s on one H100.", "ωB97M-V single points on 5 structures in our DFT code, with a search for lower electronic states (158 atoms): 255 s on one H100.", "r²SCAN+rVV10 force constants by finite differences in our DFT code, 7 runs (38 to 158 atoms): 403 to 5,223 s each on 16 vCPUs (AMD EPYC, Intel Xeon).", "r²SCAN+rVV10 force constants by finite differences in our DFT code (10 atoms): 280 s on 8 vCPUs (Intel Xeon)."]}